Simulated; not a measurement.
{"formula": "Ba2Pt6AsP", "space_group": "R-3m", "property": "Bader charges", "method": {"name": "r²SCAN, with Bader's analysis of the density", "program": "our DFT code", "known_error": "In our tests on over 100 crystals, our DFT code's and VASP's mean charges of an element differed by 0.01 e in the median, and by about 0.3 e at most, in perchlorates, where our DFT code's match a calculation with all the electrons."}, "notes": ["A Bader charge is not an oxidation state: in a salt it's usually smaller, and in an alloy it also counts how the atoms share the space.", "Our own script averages the atoms' charges, and gives any maximum of the density on a bond between two like atoms of a non-metal or metalloid to those atoms.", "Electrons between the atoms, as in an electride, count as an atom's unless the density has a maximum there.", "The values leave out spin–orbit coupling."], "values": {"mean_charges_e": {"Ba": 1.37, "Pt": -0.5, "As": 0.12, "P": 0.13}, "mean_basin_volumes_Å3": {"Ba": 24.6, "Pt": 21.8, "As": 16.7, "P": 12.8}}, "structure": {"cell": {"a": 6.566, "c": 16.841}, "sites": [["Ba", "6c", 0, 0, 0.2891], ["Pt", "18h", 0.1409, 0.8591, 0.1151], ["As", "3a", 0, 0, 0], ["P", "3b", 0, 0, 0.5]], "relaxed_in": "r²SCAN", "starting_structure": "a calculated one from the Alexandria database"}, "ground_state": {"method": "r²SCAN", "program": "our DFT code", "energy_above_hull_meV_per_atom": 53, "magnetic_order": "none"}, "run_times": {"this_property": ["Our DFT code, r²SCAN single point with Bader charges (10 atoms, 432 k-points): 33 s on 4 vCPUs (AMD EPYC)."]}}